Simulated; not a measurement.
{"formula": "CsKNbSeS2", "space_group": "P-1", "property": "Bader charges", "method": {"name": "r²SCAN+rVV10, with Bader's analysis of the density", "program": "our DFT code", "known_error": "In our tests on over 100 crystals, our DFT code's and VASP's mean charges of an element differed by 0.01 e in the median, and by about 0.3 e at most, in perchlorates, where our DFT code's match a calculation with all the electrons."}, "notes": ["A Bader charge is not an oxidation state: in a salt it's usually smaller, and in an alloy it also counts how the atoms share the space.", "Our own script averages the atoms' charges, and gives any maximum of the density on a bond between two like atoms of a non-metal or metalloid to those atoms.", "The remaining notes are on the crystal's structure and ground state.", "The gap in r²SCAN+rVV10 is typically 20 to 30% too narrow, by our tests."], "structure": {"cell": {"a": 7.226, "b": 7.825, "c": 8.576, "alpha": 75.8, "beta": 66.41, "gamma": 63.43}, "sites": [["Cs", "2i", 0.2116, 0.4116, 0.1859], ["K", "2i", 0.4254, 0.8251, 0.345], ["Nb", "2i", 0.1142, 0.9476, 0.8236], ["Se", "2i", 0.3027, 0.6219, 0.7438], ["S", "2i", 0.134, 0.1682, 0.597], ["S", "2i", 0.2604, -0.013, 0.01]], "relaxed_in": "r²SCAN+rVV10", "starting_structure": "a calculated one from the Open Quantum Materials Database"}, "values": {"mean_charges_e": {"Cs": 0.81, "K": 0.84, "Nb": 1.64, "Se": -1.09, "S": -1.1}, "mean_basin_volumes_Å3": {"Cs": 39.4, "K": 22.6, "Nb": 16.1, "Se": 45.0, "S": 37.3}}, "ground_state": {"method": "r²SCAN+rVV10", "program": "our DFT code", "energy_above_hull_meV_per_atom": 49, "magnetic_order": "none"}, "run_times": {"this_property": ["Our DFT code, r²SCAN+rVV10 single point with Bader charges (12 atoms, 100 k-points): 17 s on 16 vCPUs (Intel Xeon)."]}}